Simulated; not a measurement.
{"formula": "Zr4W2Ga3C3", "space_group": "C2/c", "property": "orbital make-up of the electronic states", "method": {"name": "r²SCAN, with Löwdin's projections of the states", "program": "our DFT code", "known_error": "In our tests on 61 crystals, our DFT code and VASP agreed within 0.05 eV on a centre and 1 point on a share nine times in ten, but another choice of orbitals often changes a share by 10 to 60% of itself, and typically moves a centre by 0.1 eV, or by 0.3 for an early metal's d and 0.7 for a metal's p."}, "notes": ["Our DFT code projects the states on free atoms' orbitals, made orthogonal by Löwdin's method, and our own script averages over energy, so counts and shares are approximate.", "A shell's centre is the mean energy of the middle 80% of its filled states, over all its element's atoms, and its marks are the means around their 10% and 90% points. Its count includes its share of the bonds, so a formally empty shell has one too.", "Energies are from the Fermi level, and states are counted down to −17 eV. A shell may have gaps between its marks, so its centre is a mean and needn't be a level. Weight in a distant band can pull a mark far out, and the centre too.", "Densities of states are of both spins, and are converged to about 5%, except beside narrow peaks and in dips. Those at the Fermi level are averaged over about 0.1 eV, so beside a steep edge they take in its tail.", "The rest of the states lies in shells that aren't named, such as most elements' outer s, or in no orbital, as between the atoms. Most metals' empty p shells aren't projected on, so their neighbours' counts and shares take in part of that weight.", "These states are calculated without spin–orbit coupling, which would split W 5d."], "values": {"filled_shells": {"Zr 4d": {"electrons_per_atom": 3.0, "centre_eV": -3.16, "lower_mark_eV": null, "upper_mark_eV": -0.7}, "W 5d": {"electrons_per_atom": 4.8, "centre_eV": -3.5, "lower_mark_eV": null, "upper_mark_eV": -0.9}, "Ga 4s": {"electrons_per_atom": 1.1, "centre_eV": -6.71, "lower_mark_eV": -9.3, "upper_mark_eV": -3.3}, "Ga 4p": {"electrons_per_atom": 2.3, "centre_eV": -3.11, "lower_mark_eV": -7.5, "upper_mark_eV": -1.2}, "C 2p": {"electrons_per_atom": 3.2, "centre_eV": -4.53, "lower_mark_eV": -6.0, "upper_mark_eV": -2.7}}, "states_at_the_fermi_level_per_eV_per_atom": 0.3, "mean_states_per_eV_per_atom_in_ranges_from_the_fermi_level": {"−1.5 to 0 eV": 0.33, "−0.3 to 0 eV": 0.25, "0 to 0.3 eV": 0.41, "0 to 1.5 eV": 0.47}, "shares_at_the_fermi_level_percent": {"Zr 4d": 50, "W 5d": 26, "Ga 4p": 13, "C 2p": 5, "Ga 4s": 1, "the rest": 4}, "states_at_the_fermi_level_per_eV_per_atom_of_its_element": {"Zr 4d": 0.45, "W 5d": 0.47, "Ga 4s": 0.014, "Ga 4p": 0.16, "C 2p": 0.058}}, "structure": {"cell": {"a": 9.664, "b": 5.593, "c": 13.923, "beta": 103.58}, "sites": [["Zr", "8f", 0.1164, 0.0781, 0.0982], ["Zr", "8f", 0.2141, 0.087, 0.4017], ["W", "8f", 0.0614, 0.4127, 0.9208], ["Ga", "4e", 0, 0.8592, 0.25], ["Ga", "8f", 0.1384, 0.4469, 0.2481], ["C", "4c", 0.25, 0.25, 0], ["C", "8f", 0.0809, 0.2568, 0.5001]], "relaxed_in": "r²SCAN", "starting_structure": "a calculated one from the Open Quantum Materials Database"}, "ground_state": {"method": "r²SCAN", "program": "our DFT code", "energy_above_hull_meV_per_atom": 22, "magnetic_order": "none"}, "notes_on_the_results": {"notes": ["Part of Zr 4d lies far down, among the s bands, which pull its lower mark down to −8.1 eV, so that isn't given as a value.", "Part of W 5d lies far down, among the s bands, which pull its lower mark down to −7.7 eV, so that isn't given as a value.", "Within 1.5 eV of the Fermi level the density of states, per eV and atom and averaged over about 0.1 eV, is highest (0.51) at +0.45 eV. Within 1.5 eV of the Fermi level it is lowest (0.21) at −0.35 eV."]}, "run_times": {"this_property": ["Our DFT code, r²SCAN single point with density of states (24 atoms, 8×8×8 k-mesh, 14×14×14 k-mesh for the density of states): 6.5 min on 16 vCPUs (Intel Xeon)."]}}